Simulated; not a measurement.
{"subject": "A step of wet etching: the Si–Si bond of SiF₃–Si(SiH₃)(GeH₃)₂, attacked in water by OH⁻, with 3 further water molecules", "context": "The cluster is a free molecule that stands for one site of SiGe, with no lattice to hold it. The etchant is met in TMAH, KOH and ammonia baths. Clusters and etchants are crossed systematically, so this needn't be a workable etch, and one step's rate isn't a film's etch rate.", "cluster_smiles": "F[Si:1](F)(F)[Si:2]([SiH3])([GeH3])[GeH3]", "etchant_smiles": "[OH-:3]", "numbered_atoms": "1 is the centre, 2 leaves it, and 3 or an atom like it attacks. Protons on N, O, S and halogens are free to move, so the names are of the starting forms.", "total_charge": -1, "method": {"search": "A learned potential (OrbMol-v2), with a correction for the solvent that we fitted to DFT, searched at random for the complexes, intermediates and saddles, with protons passing directly or by way of the other molecules. It kept only paths on which the named etchant breaks the named bond, though a water may bind the centre too, and which leave the cluster's other bonds whole. So an attack by another of the molecules, on another bond or on a capping group may be faster. Most of that search ran on a quicker network that we taught to copy the potential, which then refined the lowest. All structures are closed shells, so no path by way of radicals, or of the solid's own electrons and holes, was searched.", "structures_and_vibrations": "B3LYP-D4 in PySCF, in a C-PCM continuum of water with SMD's radii (but at least 2 Å for metals), then converged the lowest candidates, followed each saddle downhill to both its ends by relaxations in short steps, and gave the vibrations, by differences of its forces. Its basis is def2-SVP on H to F, and def2-TZVP on heavier atoms without the main groups' f functions, with diffuse functions on N, chalcogens and halogens. Every structure, vibration and energy here is from DFT or beyond. ", "energies": "Final energies are single points by PySCF, in the def2-TZVPD basis with density fitting, in SMD's continuum of water at 25 °C, with SMD18's radii for Br and I and at least 2 Å for each metal. Elements past Kr have def2's scalar-relativistic core potentials, and there is no other relativity, no spin–orbit coupling and no counterpoise correction. The second continuum is C-PCM, with 1.2 times the van der Waals radii (1.32 Å for H, and at least 2.4 Å for metals) and no surface tensions. The values in a vacuum are on the same structures. There most ions with two or more negative charges don't bind their last electrons, which only the basis holds in. CCSD(T) is a composite estimate of its basis limit in a vacuum, with ωB97M-V's solvation energy added: Hartree–Fock in quadruple zeta, MP2's correlation extrapolated from triple and quadruple zeta (both by PySCF), and Psi4's DLPNO-CCSD(T) less its local MP2 in triple zeta, with its normal cut-offs, but for a tight one on pairs and looser ones on triples. The bases are jun-cc-pV(n+d)Z for H, B to F and Al to Cl, cc-pwCVnZ for the d block, and aug-cc-pwCVnZ less its highest diffuse shell for the heavier p block, with core potentials from Cu on. The d block's outer cores and the heavier p block's d shells are correlated, and other cores are frozen. On 14 small reactions of ours, the local approximation was 0.014 eV (0.6% of their mean size) from canonical CCSD(T) on average, and at most 0.04 eV (3%), and bound every complex a little too weakly.", "charges_and_bond_orders": "Charges, Wiberg's bond orders (both in intrinsic atomic orbitals) and frontier levels are ωB97M-V's in SMD. Atoms are numbered by their lines in that point's own structure, and angles are in degrees.", "free_energies": "A free energy adds to each method's energy the zero-point and thermal terms of a rigid rotor and harmonic oscillator, with Grimme's free-rotor entropy for soft modes, at 1 mol/L. Each state is the lowest arrangement that was found for it, with no symmetry number or entropy of conformers, so values are for one bond. Changes of conformer and of hydrogen bonds, the moves of protons away from an intermediate's centre or within the reactants' and products' complexes, and a metal's uptake of water are all taken to be fast.", "barriers_and_rates": "The barrier is the largest rise in free energy along the path, from the separate reactants, their complex, or any intermediate that is reached before that rise's top. B3LYP-D4, with estimated thermal terms, judges which minima off the path are so reached. But where such a minimum seemed deep enough to raise the barrier, and its way in lay within about 30 kJ/mol of that top, ωB97M-V at 25 °C settles it for all methods. Every method's barrier is along the path that is lowest by ωB97M-V, which needn't be its own lowest. Rates are Eyring's, with no tunnelling or recrossing. The continuum is that of pure water at 25 °C at every temperature, which is a rough stand-in for a hot or concentrated bath, and its own entropy is counted in the energy. Bringing molecules together costs a gas's entropy here, so a barrier from the separate reactants probably grows too fast with temperature, by roughly 15 kJ/mol in 100 K, and these rates give no reliable activation energy."}, "known_errors": "These calculations missed their check against measurements, in every method. On 31 measured rates of molecules in water, ωB97M-V's barriers are 13 kJ/mol (17%) off on average, which is over a hundredfold in rate. It orders 49 of 53 clearly different pairs of molecules' rates rightly, but its differences are about as far off as the measured ones are large. Against 19 etch rates of Si, Ge and their compounds, each taken as one site's barrier, it's 27 kJ/mol (30%) off, and orders only 16 of 21 clear pairs rightly, so it doesn't predict selectivities. Its 22 activation energies are 30 kJ/mol (51%) too low on average. No molecule tested an oxidation, fluoride's attack on Si, or any bond of Si or Ge but Si–O, and nothing tested HfO₂, ZrO₂, a low-k film or any III–V compound but AlN. For Si–Si and Si–H bonds, ωB97M-V's barriers are 4 kJ/mol (5%) off on average against five etch rates of silicon, in baths with no oxidant. Water's own path also runs in such a bath, so a barrier above water's doesn't mean that this etchant slows the step. In our own tests, three new searches in place of the one, with an earlier and less thorough way of following them up, moved 102 barriers by 4 kJ/mol (6%) on average, 13 of them by over 10, and by at most 26. Converging and vibrating the structures again in a triple-zeta basis on every atom moved 21 smaller cases' barriers by 1.2 kJ/mol (1.4%) on average, and by at most 4. The forces leave out the grid's response. Adding it, on a finer grid, moved 34 structures' free energies by 0.3 kJ/mol on average (0.4% of a typical barrier), and by at most 3.", "separate_reactants": {"about": "The zero of every level is the cluster alone at 1 mol/L, and the etchant together with its waters at 1 mol/L, each in the continuum.", "cluster": {"centre": "Si2", "centre's_charge": 1.71, "centre's_neighbours": [{"atoms": "Si2–Si5", "group": "Si(Ge)(Ge)(Si), which leaves", "length_ang": 2.312, "bond_order": 0.93, "charge": -0.2}, {"atoms": "Si2–F1", "group": "F", "length_ang": 1.607, "bond_order": 0.65, "charge": -0.57, "hydrogen_bonds_accepted": 0, "angle_from_the_leaving_atom": 114}, {"atoms": "Si2–F3", "group": "F", "length_ang": 1.607, "bond_order": 0.65, "charge": -0.58, "hydrogen_bonds_accepted": 0, "angle_from_the_leaving_atom": 114}, {"atoms": "Si2–F4", "group": "F", "length_ang": 1.607, "bond_order": 0.65, "charge": -0.58, "hydrogen_bonds_accepted": 0, "angle_from_the_leaving_atom": 114}], "highest_filled_eV": -9.778, "lowest_empty_eV": 0.845, "imaginary_modes_counted_as_real_per_cm": ["30i"]}, "etchant_with_its_waters": {"molecules": "OH⁻ + 3 H₂O", "highest_filled_eV": -9.85}}, "mechanism": "associative: the centre takes a new group, and the bond breaks afterwards", "lowest_path_found": [{"point": "held point 1", "what": "No lower saddle was found for this part, in which Si2–O12 forms and H28 moves from O12 to O10. In its place this is the structure relaxed with Si2–O12 held apart, from which DFT falls to the bonded side when it's let go.", "force_left_on_that_bond_eV_per_ang": 0.08, "free_energy_at_25_C_kJ_per_mol": {"ωB97M-V": 35.9, "PBE0-D3(BJ)": 40.3, "r²SCAN-D4": 34.9, "LC-ωPBE-D3(BJ)": 40.2, "ωB97M-V in C-PCM": 44.5}, "energy_without_thermal_terms_by_ωB97M-V_kJ_per_mol": -28.4, "centre": "Si2", "centre's_charge": 1.7, "centre's_neighbours": [{"atoms": "Si2–Si5", "group": "Si(Ge)(Ge)(Si), which leaves", "length_ang": 2.318, "bond_order": 0.93, "charge": -0.19}, {"atoms": "Si2–F1", "group": "F", "length_ang": 1.612, "bond_order": 0.64, "charge": -0.58, "hydrogen_bonds_accepted": 0, "angle_from_the_leaving_atom": 111}, {"atoms": "Si2–F3", "group": "F", "length_ang": 1.608, "bond_order": 0.64, "charge": -0.57, "hydrogen_bonds_accepted": 0, "angle_from_the_leaving_atom": 117}, {"atoms": "Si2–F4", "group": "F", "length_ang": 1.604, "bond_order": 0.65, "charge": -0.57, "hydrogen_bonds_accepted": 0, "angle_from_the_leaving_atom": 115}, {"atoms": "Si2–O12", "group": "OH₂", "length_ang": 3.367, "bond_order": 0.03, "charge": -0.85, "hydrogen_bonds_accepted": 0, "angle_from_the_leaving_atom": 75}]}, {"point": "intermediate 1", "what": "an adduct", "molecules": "Ge₂Si₃H₁₀OF₃⁻ + 3 H₂O", "free_energy_at_25_C_kJ_per_mol": {"ωB97M-V": -72.4, "PBE0-D3(BJ)": -64.0, "r²SCAN-D4": -68.6, "LC-ωPBE-D3(BJ)": -68.2, "ωB97M-V in C-PCM": -78.1}, "energy_without_thermal_terms_by_ωB97M-V_kJ_per_mol": -152.1, "centre": "Si2", "centre's_charge": 1.7, "centre's_neighbours": [{"atoms": "Si2–Si5", "group": "Si(Ge)(Ge)(Si), which leaves", "length_ang": 2.352, "bond_order": 0.83, "charge": -0.2}, {"atoms": "Si2–F1", "group": "F", "length_ang": 1.722, "bond_order": 0.48, "charge": -0.66, "hydrogen_bonds_accepted": 0, "angle_from_the_leaving_atom": 91}, {"atoms": "Si2–F3", "group": "F", "length_ang": 1.656, "bond_order": 0.58, "charge": -0.61, "hydrogen_bonds_accepted": 0, "angle_from_the_leaving_atom": 122}, {"atoms": "Si2–F4", "group": "F", "length_ang": 1.733, "bond_order": 0.47, "charge": -0.66, "hydrogen_bonds_accepted": 0, "angle_from_the_leaving_atom": 89}, {"atoms": "Si2–O9", "group": "OH", "length_ang": 1.672, "bond_order": 0.7, "charge": -0.9, "hydrogen_bonds_accepted": 1, "angle_from_the_leaving_atom": 121}], "imaginary_modes_counted_as_real_per_cm": ["14i"]}, {"point": "saddle 1", "what": "Between the two ends of its descents, Si2–Si5 breaks.", "unstable_mode_per_cm": "73i", "that_mode_mostly_changes": ["Si2–Si5"], "free_energy_at_25_C_kJ_per_mol": {"ωB97M-V": -30.2, "PBE0-D3(BJ)": -21.1, "r²SCAN-D4": -28.0, "LC-ωPBE-D3(BJ)": -5.6, "ωB97M-V in C-PCM": -43.9}, "energy_without_thermal_terms_by_ωB97M-V_kJ_per_mol": -102.4, "centre": "Si2", "centre's_charge": 2.02, "centre's_neighbours": [{"atoms": "Si2–Si5", "group": "Si(Ge)(Ge)(Si), which leaves", "length_ang": 3.151, "bond_order": 0.2, "charge": -0.42}, {"atoms": "Si2–F1", "group": "F", "length_ang": 1.622, "bond_order": 0.6, "charge": -0.6, "hydrogen_bonds_accepted": 0, "angle_from_the_leaving_atom": 171}, {"atoms": "Si2–F3", "group": "F", "length_ang": 1.602, "bond_order": 0.63, "charge": -0.57, "hydrogen_bonds_accepted": 0, "angle_from_the_leaving_atom": 73}, {"atoms": "Si2–F4", "group": "F", "length_ang": 1.602, "bond_order": 0.63, "charge": -0.57, "hydrogen_bonds_accepted": 0, "angle_from_the_leaving_atom": 80}, {"atoms": "Si2–O9", "group": "OH", "length_ang": 1.593, "bond_order": 0.86, "charge": -0.92, "hydrogen_bonds_accepted": 0, "angle_from_the_leaving_atom": 87}]}, {"point": "intermediate 2", "what": "an intermediate with the bond broken and a new group on the centre", "molecules": "SiHOF₃ + Ge₂Si₂H₉⁻ + 3 H₂O", "free_energy_at_25_C_kJ_per_mol": {"ωB97M-V": -40.5, "PBE0-D3(BJ)": -34.8, "r²SCAN-D4": -42.8, "LC-ωPBE-D3(BJ)": -12.0, "ωB97M-V in C-PCM": -51.8}, "energy_without_thermal_terms_by_ωB97M-V_kJ_per_mol": -114.4, "centre": "Si2", "centre's_charge": 2.12, "centre's_neighbours": [{"atoms": "Si2–Si5", "group": "Si(Ge)(Ge)(Si), which leaves", "length_ang": 4.202, "bond_order": 0, "charge": -0.43}, {"atoms": "Si2–F1", "group": "F", "length_ang": 1.591, "bond_order": 0.65, "charge": -0.57, "hydrogen_bonds_accepted": 0, "angle_from_the_leaving_atom": 171}, {"atoms": "Si2–F3", "group": "F", "length_ang": 1.59, "bond_order": 0.65, "charge": -0.57, "hydrogen_bonds_accepted": 0, "angle_from_the_leaving_atom": 70}, {"atoms": "Si2–F4", "group": "F", "length_ang": 1.59, "bond_order": 0.65, "charge": -0.57, "hydrogen_bonds_accepted": 0, "angle_from_the_leaving_atom": 69}, {"atoms": "Si2–O9", "group": "OH", "length_ang": 1.581, "bond_order": 0.87, "charge": -0.94, "hydrogen_bonds_accepted": 1, "angle_from_the_leaving_atom": 78}], "imaginary_modes_counted_as_real_per_cm": ["32i"]}, {"point": "saddle 2", "what": "Between the two ends of its descents, H27 moves from O9 to O12.", "unstable_mode_per_cm": "474i", "that_mode_mostly_changes": ["O12–H27", "O9–H27"], "free_energy_at_25_C_kJ_per_mol": {"ωB97M-V": -37.7, "PBE0-D3(BJ)": -36.9, "r²SCAN-D4": -45.9, "LC-ωPBE-D3(BJ)": -11.7, "ωB97M-V in C-PCM": -48.7}, "energy_without_thermal_terms_by_ωB97M-V_kJ_per_mol": -104.3, "note": "By ωB97M-V, with the thermal terms, it lies under a neighbouring minimum, and so is no barrier from that side.", "centre": "Si2", "centre's_charge": 2.09, "centre's_neighbours": [{"atoms": "Si2–Si5", "group": "Si(Ge)(Ge)(Si), which leaves", "length_ang": 4.709, "bond_order": 0, "charge": -0.42}, {"atoms": "Si2–F1", "group": "F", "length_ang": 1.599, "bond_order": 0.64, "charge": -0.58, "hydrogen_bonds_accepted": 0, "angle_from_the_leaving_atom": 156}, {"atoms": "Si2–F3", "group": "F", "length_ang": 1.597, "bond_order": 0.64, "charge": -0.58, "hydrogen_bonds_accepted": 0, "angle_from_the_leaving_atom": 97}, {"atoms": "Si2–F4", "group": "F", "length_ang": 1.597, "bond_order": 0.64, "charge": -0.58, "hydrogen_bonds_accepted": 0, "angle_from_the_leaving_atom": 59}, {"atoms": "Si2–O9", "group": "OH", "length_ang": 1.566, "bond_order": 0.94, "charge": -0.99, "hydrogen_bonds_accepted": 1, "angle_from_the_leaving_atom": 66}], "other_changing_bonds": [{"atoms": "O9–H27", "length_ang": 1.195, "bond_order": 0.42}, {"atoms": "O12–H27", "length_ang": 1.216, "bond_order": 0.41}]}, {"point": "intermediate 3", "what": "an intermediate with the bond broken and a new group on the centre", "molecules": "SiOF₃⁻ + Ge₂Si₂H₉⁻ + H₃O⁺ + 2 H₂O", "free_energy_at_25_C_kJ_per_mol": {"ωB97M-V": -26.7, "PBE0-D3(BJ)": -27.3, "r²SCAN-D4": -36.4, "LC-ωPBE-D3(BJ)": -2.7, "ωB97M-V in C-PCM": -35.5}, "energy_without_thermal_terms_by_ωB97M-V_kJ_per_mol": -100.2, "centre": "Si2", "centre's_charge": 2.07, "centre's_neighbours": [{"atoms": "Si2–Si5", "group": "Si(Ge)(Ge)(Si), which leaves", "length_ang": 4.718, "bond_order": 0, "charge": -0.42}, {"atoms": "Si2–F1", "group": "F", "length_ang": 1.605, "bond_order": 0.63, "charge": -0.58, "hydrogen_bonds_accepted": 0, "angle_from_the_leaving_atom": 157}, {"atoms": "Si2–F3", "group": "F", "length_ang": 1.604, "bond_order": 0.63, "charge": -0.59, "hydrogen_bonds_accepted": 0, "angle_from_the_leaving_atom": 96}, {"atoms": "Si2–F4", "group": "F", "length_ang": 1.604, "bond_order": 0.62, "charge": -0.58, "hydrogen_bonds_accepted": 0, "angle_from_the_leaving_atom": 59}, {"atoms": "Si2–O9", "group": "O", "length_ang": 1.557, "bond_order": 1.01, "charge": -1.05, "hydrogen_bonds_accepted": 2, "angle_from_the_leaving_atom": 66}]}, {"point": "saddle 3", "what": "Between the two ends of its descents, H27 moves from O12 to Si5.", "unstable_mode_per_cm": "785i", "that_mode_mostly_changes": ["O12–H27", "Si5–H27"], "free_energy_at_25_C_kJ_per_mol": {"ωB97M-V": -23.1, "PBE0-D3(BJ)": -24.9, "r²SCAN-D4": -39.4, "LC-ωPBE-D3(BJ)": -5.9, "ωB97M-V in C-PCM": -32.0}, "energy_without_thermal_terms_by_ωB97M-V_kJ_per_mol": -89.7, "centre": "Si2", "centre's_charge": 2.05, "centre's_neighbours": [{"atoms": "Si2–Si5", "group": "Si(Ge)(Ge)(Si), which leaves", "length_ang": 4.665, "bond_order": 0, "charge": -0.3}, {"atoms": "Si2–F1", "group": "F", "length_ang": 1.608, "bond_order": 0.62, "charge": -0.59, "hydrogen_bonds_accepted": 0, "angle_from_the_leaving_atom": 162}, {"atoms": "Si2–F3", "group": "F", "length_ang": 1.607, "bond_order": 0.62, "charge": -0.59, "hydrogen_bonds_accepted": 0, "angle_from_the_leaving_atom": 93}, {"atoms": "Si2–F4", "group": "F", "length_ang": 1.607, "bond_order": 0.62, "charge": -0.59, "hydrogen_bonds_accepted": 0, "angle_from_the_leaving_atom": 64}, {"atoms": "Si2–O9", "group": "O", "length_ang": 1.554, "bond_order": 1.04, "charge": -1.07, "hydrogen_bonds_accepted": 2, "angle_from_the_leaving_atom": 64}], "other_changing_bonds": [{"atoms": "Si5–H27", "length_ang": 1.888, "bond_order": 0.47}, {"atoms": "O12–H27", "length_ang": 1.198, "bond_order": 0.44}]}, {"point": "the products' complex", "molecules": "SiH₂O₂F₃⁻ + Ge₂Si₂H₁₀ + 2 H₂O", "free_energy_at_25_C_kJ_per_mol": {"ωB97M-V": -164.9, "PBE0-D3(BJ)": -136.3, "r²SCAN-D4": -153.2, "LC-ωPBE-D3(BJ)": -150.2, "ωB97M-V in C-PCM": -163.0}, "energy_without_thermal_terms_by_ωB97M-V_kJ_per_mol": -242.7, "centre": "Si2", "centre's_charge": 1.99, "centre's_neighbours": [{"atoms": "Si2–Si5", "group": "SiH(Ge)(Ge)(Si), which leaves", "length_ang": 4.441, "bond_order": 0, "charge": 0.09}, {"atoms": "Si2–F1", "group": "F", "length_ang": 1.713, "bond_order": 0.47, "charge": -0.62, "hydrogen_bonds_accepted": 1}, {"atoms": "Si2–F3", "group": "F", "length_ang": 1.642, "bond_order": 0.58, "charge": -0.61, "hydrogen_bonds_accepted": 0}, {"atoms": "Si2–F4", "group": "F", "length_ang": 1.714, "bond_order": 0.5, "charge": -0.66, "hydrogen_bonds_accepted": 0}, {"atoms": "Si2–O9", "group": "OH", "length_ang": 1.673, "bond_order": 0.69, "charge": -0.88, "hydrogen_bonds_accepted": 1}, {"atoms": "Si2–O10", "group": "OH", "length_ang": 1.665, "bond_order": 0.71, "charge": -0.92, "hydrogen_bonds_accepted": 0}]}], "barrier": {"at_25_C_kJ_per_mol": {"ωB97M-V": 49.3, "PBE0-D3(BJ)": 42.9, "r²SCAN-D4": 40.6, "LC-ωPBE-D3(BJ)": 65.5, "ωB97M-V in C-PCM": 46.0}, "range_over_the_methods_kJ_per_mol": 24.9, "that_range_as_percent_of_ωB97M-V's_barrier": 51, "by_ωB97M-V_it_runs": "from intermediate 1 to saddle 3", "its_parts_by_ωB97M-V_kJ_per_mol": {"energy_in_a_vacuum": 11.7, "the_continuum": 50.7, "zero_point_energy": -14.1, "thermal_enthalpy": -2.6, "minus_T_times_entropy": 3.6}, "the_same_rise_by_the_structures'_B3LYP-D4_kJ_per_mol": 48.7}, "rates": [{"celsius": 25, "barrier_by_ωB97M-V_kJ_per_mol": 49.3, "log10_of_the_rate_per_second_with_1_mol_per_L_of_etchant": {"ωB97M-V": 4.2, "PBE0-D3(BJ)": 5.3, "r²SCAN-D4": 5.7, "LC-ωPBE-D3(BJ)": 1.3, "ωB97M-V in C-PCM": 4.7}}, {"celsius": 80, "barrier_by_ωB97M-V_kJ_per_mol": 50.2, "log10_of_the_rate_per_second_with_1_mol_per_L_of_etchant": {"ωB97M-V": 5.4, "PBE0-D3(BJ)": 5.4, "r²SCAN-D4": 6.1, "LC-ωPBE-D3(BJ)": 3.1, "ωB97M-V in C-PCM": 4.7}}], "no_reactants'_complex": "By ωB97M-V at 25 °C, the lowest that was found lies above both the separate reactants and a saddle or held point that leads on from it, so it's left out, and the path starts from the separate reactants.", "net_reaction": {"about": "That bond's reaction with the neutral reagent, between separate molecules in the continuum with no explicit water, each at 1 mol/L but for water, which is pure. Against eight measured equilibria, ωB97M-V's net reactions are 28 kJ/mol (109%) too favourable for the four in which HF replaces a borate's OH, and 6 (47%) off on average for the rest.", "smiles": "F[Si](F)(F)[Si]([SiH3])([GeH3])[GeH3] + O >> O[Si](F)(F)F + [SiH3][SiH]([GeH3])[GeH3]", "free_energy_at_25_C_kJ_per_mol": {"ωB97M-V": -104.0, "PBE0-D3(BJ)": -86.8, "r²SCAN-D4": -102.6, "LC-ωPBE-D3(BJ)": -89.9, "CCSD(T)": -105.5, "ωB97M-V in C-PCM": -112.5}, "energy_without_thermal_terms_by_ωB97M-V_kJ_per_mol": -81.2}, "other_saddles_or_held_points": {"about": "These are the structures' own B3LYP-D4 energies, with no thermal terms, above the separate reactants. None is on the paths above.", "list": [{"between": ["the products' complex", "an intermediate with the bond broken and a new group on the centre"], "is_a_saddle": true, "energy_kJ_per_mol": -101.5, "changing_bonds_ang": ["Si–H 1.98", "O–H 1.12"]}, {"between": ["intermediate 1", "an adduct"], "is_a_saddle": true, "energy_kJ_per_mol": -99.4, "changing_bonds_ang": ["Si–O 2.33"]}, {"between": ["the products' complex", "an intermediate with the bond broken and a new group on the centre"], "is_a_saddle": true, "energy_kJ_per_mol": -89.0, "changing_bonds_ang": ["Si–H 1.87", "O–H 1.22"]}, {"between": ["an intermediate with the bond broken and a new group on the centre", "an adduct"], "is_a_saddle": true, "energy_kJ_per_mol": -62.3, "changing_bonds_ang": ["Si–Si 3.29"]}, {"between": ["an intermediate with the bond broken and a new group on the centre", "an adduct"], "is_a_saddle": true, "energy_kJ_per_mol": -56.9, "changing_bonds_ang": ["Si–Si 3.51", "O–H 1.43", "O–H 1.06"]}, {"between": ["the products' complex", "an adduct"], "is_a_saddle": true, "energy_kJ_per_mol": -51.4, "changing_bonds_ang": ["Si–Si 3.22", "Si–H 2.46"]}, {"between": ["the products' complex", "intermediate 1"], "is_a_saddle": true, "energy_kJ_per_mol": -47.4, "changing_bonds_ang": ["Si–Si 3.30", "Si–O 1.85", "Si–H 2.42"]}, {"between": ["intermediate 1", "an adduct"], "is_a_saddle": true, "energy_kJ_per_mol": -47.1, "changing_bonds_ang": ["O–H 1.06", "O–H 1.35", "O–H 1.45", "O–H 1.11"]}, {"between": ["the reactants' complex", "an adduct"], "is_a_saddle": false, "energy_kJ_per_mol": -19.6, "changing_bonds_ang": ["Si–O 3.37"]}]}, "starts_in_the_search": 7595, "series": ["SiF₃ bound to a larger piece of Si or SiGe, in which what changes is the group that leaves", "SiF₃–Si(SiH₃)(GeH₃)₂ with each etchant"], "structures_ang": {"the separate cluster": ["F -1.769 -1.882 -1.899", "Si -1.074 -0.434 -1.874", "F -0.157 -0.409 -3.194", "F -2.270 0.589 -2.202", "Si 0.058 0.033 0.086", "Si 0.587 2.317 -0.001", "Ge 2.007 -1.364 0.106", "Ge -1.454 -0.488 1.874", "H 1.434 2.602 -1.187", "H 1.330 2.685 1.231", "H -0.657 3.124 -0.083", "H 2.781 -1.103 1.412", "H 2.906 -1.032 -1.099", "H 1.586 -2.843 0.046", "H -1.766 -1.995 1.861", "H -0.783 -0.113 3.208", "H -2.760 0.312 1.714"], "held point 1": ["F 1.485 2.882 0.495", "Si 0.599 1.631 -0.003", "F -0.556 2.329 -0.879", "F 1.553 0.900 -1.065", "Si -0.093 0.320 1.779", "Si 0.677 1.449 3.686", "Ge 0.997 -1.803 1.576", "Ge -2.485 0.162 1.793", "O 1.963 -2.208 -2.403", "O 0.090 -0.760 -3.514", "O -0.117 1.811 -3.956", "O -1.383 -0.732 -1.355", "H 0.290 0.678 4.896", "H 0.069 2.803 3.765", "H 2.156 1.587 3.654", "H 0.790 -2.589 2.885", "H 0.396 -2.608 0.408", "H 2.505 -1.604 1.335", "H -2.975 0.340 3.245", "H -2.929 -1.219 1.283", "H -3.106 1.264 0.918", "H 1.625 -2.400 -1.516", "H -0.359 -1.259 -4.212", "H 1.232 -1.657 -2.843", "H -0.419 2.171 -3.109", "H -0.041 0.811 -3.794", "H -1.144 -1.533 -0.867", "H -0.821 -0.768 -2.201"], "intermediate 1": ["F -1.783 1.676 1.378", "Si -0.956 0.204 1.715", "F -1.206 0.479 3.329", "F -0.100 -1.241 2.145", "Si 0.965 0.965 0.591", "Si 2.683 1.420 2.112", "Ge 1.801 -0.690 -0.925", "Ge 0.561 2.934 -0.700", "O -2.149 -0.650 0.914", "O -2.411 0.115 -1.709", "O -1.447 -2.355 -2.434", "O -1.727 -3.259 0.152", "H 2.275 2.471 3.085", "H 3.045 0.203 2.891", "H 3.913 1.899 1.424", "H 3.294 -0.454 -1.256", "H 1.035 -0.648 -2.267", "H 1.672 -2.122 -0.361", "H 1.804 3.371 -1.510", "H 0.143 4.132 0.181", "H -0.578 2.694 -1.720", "H -2.368 -0.078 -0.740", "H -1.758 -1.431 -2.263", "H -1.789 0.848 -1.843", "H -1.576 -3.014 -0.795", "H -0.503 -2.258 -2.634", "H -0.873 -3.599 0.460", "H -1.967 -1.613 0.779"], "saddle 1": ["F -2.970 1.534 -3.023", "Si -1.943 1.102 -1.844", "F -2.790 1.600 -0.579", "F -0.753 2.119 -2.182", "Si -0.122 0.658 0.688", "Si 1.904 -0.192 1.534", "Ge -0.099 2.753 1.876", "Ge -1.545 -0.577 2.187", "O -1.789 -0.457 -2.136", "O 1.903 -2.518 -1.786", "O -0.694 -2.504 -0.973", "O 1.798 0.188 -2.191", "H 2.094 -0.078 3.015", "H 2.072 -1.647 1.230", "H 3.101 0.476 0.935", "H -1.459 3.503 1.794", "H 0.937 3.755 1.289", "H 0.230 2.696 3.398", "H -3.039 -0.156 2.109", "H -1.552 -2.101 1.856", "H -1.190 -0.517 3.703", "H -1.312 -1.157 -1.589", "H 1.977 -2.958 -2.647", "H 1.962 -1.551 -1.984", "H -0.727 -2.528 -0.004", "H 0.267 -2.562 -1.215", "H 2.595 0.690 -1.960", "H 1.145 0.431 -1.499"], "intermediate 2": ["F 2.715 3.039 2.537", "Si 1.666 2.030 1.894", "F 2.538 0.812 1.363", "F 0.792 1.473 3.100", "Si -0.862 -1.067 0.599", "Si -2.400 -2.762 0.049", "Ge 0.463 -2.442 2.077", "Ge 0.484 -1.380 -1.384", "O 0.828 2.750 0.763", "O 1.520 2.350 -1.993", "O -1.180 2.054 -2.529", "O -1.534 2.176 0.182", "H -1.844 -4.094 -0.358", "H -3.331 -3.072 1.181", "H -3.294 -2.362 -1.084", "H -0.276 -2.748 3.414", "H 1.803 -1.788 2.522", "H 0.879 -3.846 1.539", "H -0.255 -0.914 -2.675", "H 1.804 -0.549 -1.385", "H 0.957 -2.830 -1.718", "H -0.183 2.538 0.539", "H 1.850 1.436 -2.000", "H 1.393 2.549 -1.043", "H -0.201 2.157 -2.444", "H -1.301 1.121 -2.767", "H -1.519 1.211 0.432", "H -1.515 2.158 -0.812"], "saddle 2": ["F -0.805 2.325 -4.514", "Si -0.748 1.807 -3.002", "F -2.024 2.475 -2.311", "F 0.519 2.543 -2.368", "Si 1.269 0.210 0.942", "Si 2.609 1.452 2.423", "Ge -0.757 1.474 1.298", "Ge 0.737 -1.564 2.493", "O -0.727 0.246 -2.873", "O -0.641 -3.076 -1.000", "O -2.587 -1.166 -1.352", "O 0.981 -1.206 -1.989", "H 3.933 0.798 2.668", "H 2.941 2.809 1.886", "H 2.046 1.706 3.789", "H -2.033 0.747 0.776", "H -0.766 2.839 0.550", "H -1.115 1.840 2.772", "H 0.188 -1.169 3.899", "H -0.340 -2.544 1.931", "H 1.957 -2.483 2.799", "H -2.010 -0.618 -1.932", "H -0.446 -3.135 -0.050", "H 0.453 -1.992 -1.650", "H -2.638 -0.656 -0.527", "H -1.422 -2.469 -1.056", "H 0.147 -0.456 -2.459", "H 1.277 -0.739 -1.145"], "intermediate 3": ["F -0.837 2.383 -4.498", "Si -0.773 1.812 -2.999", "F -2.040 2.489 -2.287", "F 0.493 2.560 -2.360", "Si 1.222 0.193 0.957", "Si 2.624 1.443 2.369", "Ge -0.791 1.472 1.316", "Ge 0.714 -1.575 2.520", "O -0.738 0.258 -2.901", "O -0.612 -3.046 -1.026", "O -2.538 -1.161 -1.413", "O 0.985 -1.206 -1.917", "H 3.941 0.769 2.592", "H 2.962 2.781 1.791", "H 2.098 1.733 3.741", "H -2.066 0.757 0.779", "H -0.781 2.844 0.583", "H -1.146 1.821 2.793", "H 0.209 -1.167 3.938", "H -0.388 -2.538 1.983", "H 1.933 -2.504 2.792", "H -1.947 -0.604 -1.980", "H -0.447 -3.141 -0.073", "H 0.435 -2.004 -1.591", "H -2.624 -0.652 -0.590", "H -1.403 -2.448 -1.089", "H 0.269 -0.551 -2.383", "H 1.243 -0.717 -1.048"], "saddle 3": ["F 0.668 4.100 3.078", "Si 0.656 2.705 2.279", "F 2.034 2.012 2.731", "F -0.473 1.852 3.041", "Si -0.848 -1.109 0.052", "Si -2.297 -2.764 0.872", "Ge 1.082 -1.444 1.448", "Ge -0.057 -2.144 -1.971", "O 0.461 2.833 0.743", "O 2.006 1.623 -1.122", "O -0.065 1.687 -2.905", "O -1.451 1.832 -0.620", "H -1.688 -4.125 0.972", "H -2.803 -2.441 2.240", "H -3.509 -2.920 0.013", "H 0.862 -0.988 2.915", "H 2.312 -0.642 0.944", "H 1.566 -2.918 1.542", "H -1.119 -2.116 -3.105", "H 1.179 -1.404 -2.552", "H 0.375 -3.633 -1.848", "H -0.731 2.291 -0.047", "H 2.163 0.723 -0.795", "H 1.494 2.065 -0.394", "H 0.760 1.598 -2.361", "H -0.195 0.815 -3.309", "H -1.322 0.684 -0.299", "H -1.061 1.829 -1.545"], "the products' complex": ["F 2.759 1.950 0.853", "Si 1.348 2.614 0.143", "F 2.080 4.084 0.123", "F -0.046 3.305 -0.577", "Si -1.132 -1.069 0.039", "Si -1.638 -3.325 0.418", "Ge -1.117 -0.644 -2.313", "Ge -2.780 0.308 1.089", "O 1.589 1.623 -1.183", "O 0.497 2.188 1.509", "O 2.817 -0.889 -1.133", "O 2.930 -0.635 1.733", "H -2.972 -3.648 -0.156", "H -0.631 -4.216 -0.217", "H -1.674 -3.629 1.875", "H 0.035 -1.390 -3.017", "H -0.972 0.863 -2.613", "H -2.448 -1.121 -2.933", "H -2.751 0.141 2.623", "H -4.188 -0.079 0.591", "H -2.554 1.800 0.764", "H 0.901 1.704 -1.860", "H -0.444 2.413 1.461", "H 2.845 0.317 1.517", "H 2.386 -0.011 -1.215", "H 2.914 -0.990 -0.164", "H 2.043 -0.897 2.022", "H 0.201 -0.770 0.622"]}, "run_times": ["search by a learned potential (OrbMol-v2) plus a model of solvation (28 atoms): 720 s on 32 vCPUs (AMD EPYC).", "convergence of saddles, with the descents to their ends, by B3LYP-D4 in C-PCM water, in PySCF, 13 runs (28 atoms): 493 to 2,108 s each on 16 vCPUs (AMD EPYC, Intel Xeon).", "relaxation of the lowest candidates by B3LYP-D4 in C-PCM water, in PySCF, 6 runs (28 atoms): 145 to 848 s each on 16 vCPUs (AMD EPYC, Intel Xeon).", "vibrations by B3LYP-D4 in C-PCM water, in PySCF, 9 runs (28 atoms): 822 to 1,230 s each on 32 vCPUs (AMD EPYC, Intel Xeon).", "def2-TZVPD single points in PySCF, in four functionals in SMD water, and in ωB97M-V also in C-PCM and a vacuum, 14 runs (28 atoms): 642 to 1,003 s each on 8 vCPUs (AMD EPYC, Intel Xeon).", "search by a learned potential (OrbMol-v2) plus a model of solvation, 3 runs (11 to 17 atoms): 23 to 298 s each on 16 vCPUs (AMD EPYC).", "relaxation of the lowest candidates by B3LYP-D4 in C-PCM water, in PySCF (17 atoms): 269 s on 8 vCPUs (Intel Xeon).", "vibrations by B3LYP-D4 in C-PCM water, in PySCF, 2 runs (14 to 17 atoms): 206 to 373 s each on 16 vCPUs (AMD EPYC, Intel Xeon).", "relaxation of the lowest candidates by B3LYP-D4 in C-PCM water, in PySCF, 4 runs (3 to 14 atoms): 16 to 108 s each on 4 vCPUs (AMD EPYC).", "vibrations by B3LYP-D4 in C-PCM water, in PySCF, 3 runs (3 to 11 atoms): 7 to 101 s each on 4 vCPUs (AMD EPYC).", "search by a learned potential (OrbMol-v2) plus a model of solvation, 2 runs (3 to 6 atoms): 10 to 93 s each on 4 vCPUs (AMD EPYC).", "def2-TZVPD single points in PySCF, in four functionals in SMD water, and in ωB97M-V also in C-PCM and a vacuum, 5 runs (3 to 17 atoms): 18 to 375 s each on 4 vCPUs (AMD EPYC)."]}